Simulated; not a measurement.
{"formula": "C7H10N2O5", "space_group": "P2_1", "property": "refractive index and optical absorption", "method": {"name": "r²SCAN+rVV10 by independent particles, moved to HSE06's gap, without excitons, local fields, phonons or spin–orbit coupling", "program": "dft", "known_error": "In our tests on three crystals of molecules or rare-gas atoms the refractive index was 6 to 9% too high, partly because their relaxed cells are denser than the measured ones."}, "notes": ["Local fields, which are strong in a molecule or a molecular ion, would lower the index most along its bonds, and can halve the birefringence, though they hardly changed a carbonate's.", "The onsets rest on HSE06's gap, which is too narrow in such crystals, and leave out excitons, which lower a real edge and so take back much of that error, or reverse it. In our two tests, that gap lay 0.3 and 0.4 eV above the measured edge of absorption.", "Coordinates of k are in the reciprocal axes of the conventional cell.", "The remaining notes are on the crystal's structure and ground state.", "In a crystal of molecules, the gap in r²SCAN+rVV10 was typically 35 to 45% narrower than by G₀W₀ in our tests."], "structure": {"cell": {"a": 6.79, "b": 6.375, "c": 9.098, "beta": 100.21}, "sites": [["C", "2a", 0.1717, 0, 0.3192], ["C", "2a", 0.1845, 0.8599, 0.4571], ["C", "2a", 0.2082, 0.8823, 0.1797], ["C", "2a", 0.2378, 0.0385, 0.064], ["C", "2a", 0.2507, 0.0224, 0.9098], ["C", "2a", 0.2737, 0.244, 0.0939], ["C", "2a", 0.2883, 0.346, 0.2412], ["H", "2a", 0.0231, 0.0718, 0.297], ["H", "2a", 0.0802, 0.7804, 0.1424], ["H", "2a", 0.1522, 0.4306, 0.2538], ["H", "2a", 0.2223, 0.5193, 0.5602], ["H", "2a", 0.2496, 0.8747, 0.7229], ["H", "2a", 0.2991, 0.3465, 0.6867], ["H", "2a", 0.3139, 0.2411, 0.4589], ["H", "2a", 0.3411, 0.7827, 0.2064], ["H", "2a", 0.415, 0.4527, 0.2657], ["H", "2a", 0.4617, 0.109, 0.3628], ["O", "2a", 0.0816, 0.6966, 0.4433], ["O", "2a", 0.2265, 0.8486, 0.8305], ["O", "2a", 0.2987, 0.9226, 0.5737], ["O", "2a", 0.3049, 0.3508, 0.9737], ["O", "2a", 0.3357, 0.4283, 0.6031], ["N", "2a", 0.2896, 0.2067, 0.854], ["N", "2a", 0.3192, 0.1752, 0.3542]], "relaxed_in": "r²SCAN+rVV10", "starting_structure": "a measured one from the Crystallography Open Database"}, "values": {"refractive_index_at_long_wavelengths": 1.68, "electronic_permittivity": 2.82, "refractive_index_at_589_nm": 1.7, "refractive_index_at_589_nm_by_polarisation": {"nearly perpendicular to the bc plane": 1.57, "at 5° from c": 1.75, "along b": 1.78}, "birefringence_at_long_wavelengths": 0.192, "birefringence_at_589_nm": 0.208, "abbe_number": 45, "onset_of_direct_absorption_at_1_per_μm_eV": 5.91, "onset_above_band_gap_eV": 0.12, "onset_of_direct_absorption_at_10_per_μm_eV": 5.91, "direct_absorption_at_589_nm_per_μm": 0, "efficiency_of_an_ideal_solar_cell_0.5_μm_thick_by_direct_absorption_percent": 0.0}, "ground_state": {"method": "r²SCAN+rVV10", "program": "dft", "energy_above_hull_meV_per_atom": 235, "magnetic_order": "none"}, "notes_on_the_results": {"notes": ["Every transition is moved up by 1.06 eV, which makes the least direct gap 5.91 eV, as in HSE06. The band gap in HSE06 is 5.79 eV, and without phonons nothing is absorbed between the two.", "The transition across r²SCAN+rVV10's least direct gap, at a point near k = (0.13, 0, 0.2), is weak: its Kane energy 2|p|²/m is 0.74 eV, as a mean over polarisations. The first transition at that point whose mean Kane energy is 1 eV or more lies 0.13 eV higher. But absorption is strong just above that gap, so the transition across the least direct gap doesn't describe the edge.", "Up to 13 eV, the mean ε₂, smoothed by 0.1 eV, has 5 peaks, of which the lowest in energy and the most prominent are 3.4 at 6.1 eV, 2.2 at 7.7 eV, 2.4 at 8.4 eV and 1.7 at 9.7 eV."]}, "run_times": {"this_property": ["HSE06 single point with band energies (48 atoms, 18 k-points, bands at 10 k-points): 46 s on 16 vCPUs (Intel Xeon).", "r²SCAN+rVV10 single point with independent-particle optics (48 atoms, 48 k-points, 182 bands, k·p interpolation between the k-points): 33 s on 16 vCPUs (AMD EPYC).", "r²SCAN+rVV10 single point with independent-particle optics (48 atoms, 48 k-points, 1 k-point for the optics, 73 empty bands): 22 s on 16 vCPUs (AMD EPYC).", "Together these used 27 vCPU-minutes."]}}